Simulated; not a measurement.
{"formula": "Ag2Zn2Ga", "space_group": "C2/c", "property": "Bader charges", "method": {"name": "r²SCAN, with Bader's analysis of the density", "program": "our DFT code", "known_error": "In our tests on over 100 crystals, our DFT code's and VASP's mean charges of an element differed by 0.01 e in the median, and by about 0.3 e at most, in perchlorates, where our DFT code's match a calculation with all the electrons."}, "notes": ["A Bader charge is not an oxidation state: in a salt it's usually smaller, and in an alloy it also counts how the atoms share the space.", "Our own script averages the atoms' charges, and gives any maximum of the density on a bond between two like atoms of a non-metal or metalloid to those atoms.", "Electrons between the atoms, as in an electride, count as an atom's unless the density has a maximum there."], "structure": {"cell": {"a": 9.349, "b": 4.985, "c": 7.192, "beta": 109.93}, "sites": [["Ag", "8f", 0.1924, 0.1586, 0.1511], ["Zn", "8f", 0.1033, 0.338, 0.454], ["Ga", "4e", 0, 0.8121, 0.25]], "relaxed_in": "r²SCAN", "starting_structure": "a calculated one from the Alexandria database"}, "values": {"mean_charges_e": {"Ag": -0.24, "Zn": 0.2, "Ga": 0.08}, "mean_basin_volumes_Å3": {"Ag": 17.7, "Zn": 13.8, "Ga": 15.7}}, "ground_state": {"method": "r²SCAN", "program": "our DFT code", "energy_above_hull_meV_per_atom": 39, "magnetic_order": "none"}, "run_times": {"this_property": ["Our DFT code, r²SCAN single point with Bader charges (10 atoms, 576 k-points): 19 s on 16 vCPUs (AMD EPYC)."]}}